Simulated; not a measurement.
{"formula": "NbRuPd", "space_group": "C2/m", "property": "orbital make-up of the electronic states", "method": {"name": "r²SCAN, with Löwdin's projections of the states", "program": "our DFT code", "known_error": "In our tests on 61 crystals, our DFT code and VASP agreed within 0.05 eV on a centre and 1 point on a share nine times in ten, but another choice of orbitals often changes a share by 10 to 60% of itself, and typically moves a centre by 0.1 eV, or by 0.3 for an early metal's d and 0.7 for a metal's p."}, "notes": ["Our DFT code projects the states on free atoms' orbitals, made orthogonal by Löwdin's method, and our own script averages over energy, so counts and shares are approximate.", "A shell's centre is the mean energy of the middle 80% of its filled states, over all its element's atoms, and its marks are the means around their 10% and 90% points. Its count includes its share of the bonds, so a formally empty shell has one too.", "Energies are from the Fermi level, and states are counted down to −12 eV, or −17 for Nb 4d. A shell may have gaps between its marks, so its centre is a mean and needn't be a level. Weight in a distant band can pull a mark far out, and the centre too.", "Densities of states are of both spins, and are converged to about 5%, except beside narrow peaks and in dips. Those at the Fermi level are averaged over about 0.1 eV, so beside a steep edge they take in its tail.", "The rest of the states lies in shells that aren't named, such as most elements' outer s, or in no orbital, as between the atoms. Most metals' empty p shells aren't projected on, so their neighbours' counts and shares take in part of that weight."], "values": {"filled_shells": {"Nb 4d": {"electrons_per_atom": 4.0, "centre_eV": -2.85, "lower_mark_eV": -5.1, "upper_mark_eV": -0.6}, "Ru 4d": {"electrons_per_atom": 7.3, "centre_eV": -2.51, "lower_mark_eV": -4.8, "upper_mark_eV": -0.8}, "Pd 4d": {"electrons_per_atom": 9.2, "centre_eV": -3.57, "lower_mark_eV": -5.1, "upper_mark_eV": -1.3}}, "states_at_the_fermi_level_per_eV_per_atom": 0.52, "mean_states_per_eV_per_atom_in_ranges_from_the_fermi_level": {"−1.5 to 0 eV": 0.98, "−0.3 to 0 eV": 0.56, "0 to 0.3 eV": 0.5, "0 to 1.5 eV": 0.66}, "shares_at_the_fermi_level_percent": {"Nb 4d": 37, "Ru 4d": 28, "Pd 4d": 18, "the rest": 18}, "states_at_the_fermi_level_per_eV_per_atom_of_its_element": {"Nb 4d": 0.58, "Ru 4d": 0.44, "Pd 4d": 0.28}}, "structure": {"cell": {"a": 8.529, "b": 4.132, "c": 5.346, "beta": 101.7}, "sites": [["Nb", "4i", 0.3409, 0, 0.1988], ["Ru", "4i", 0.3258, 0, 0.7007], ["Pd", "2a", 0, 0, 0], ["Pd", "2c", 0, 0, 0.5]], "relaxed_in": "r²SCAN", "starting_structure": "a calculated one from the Alexandria database"}, "ground_state": {"method": "r²SCAN", "program": "our DFT code", "energy_above_hull_meV_per_atom": 77, "magnetic_order": "none"}, "notes_on_the_results": {"notes": ["Within 1.5 eV of the Fermi level the density of states, per eV and atom and averaged over about 0.1 eV, is highest (1.66) at the lower end of that range. Within 1.5 eV of the Fermi level it is lowest (0.49) at +0.20 eV."]}, "run_times": {"this_property": ["Our DFT code, r²SCAN single point with density of states (6 atoms, 700 k-points, 4,212-point k-mesh for the density of states): 52 s on 16 vCPUs (Intel Xeon)."]}}